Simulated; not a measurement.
{"formula": "MgSnO3", "space_group": "R3c", "property": "point defect", "of": {"defect": "interstitial H"}, "method": {"name": "DD-RSH-CAM supercell at one k-point, with the atoms held where r²SCAN left them after a search in PBEsol, and corrected for its size", "program": "VASP 6.6.1, with our DFT code for the band gap and the permittivities, and pydefect 0.10.1 for the correction", "known_error": "Hydrogen's levels were 0.13 eV from measured ones on average in eight semiconductors, though in wide gaps it came out deep where a shallow state is also seen."}, "notes": ["Charges from +1 to −1 were calculated, in a supercell of 80 atoms whose images lie 10.5 Å apart. There, at one mean-value k-point, away from Γ, VASP relaxed ten defect structures with PBEsol, and then, with r²SCAN, the best at each charge that the defect held. A relaxation stops, often at its first step in the second functional, once it is predicted to gain under 4 meV more in the first or 8 meV in the second, and that gain is counted. One that runs out of steps may have up to 50 meV left. The size correction (after Kumagai and Oba) uses a static permittivity of 9.7 to 12.4 by axis.", "VASP then ran DD-RSH-CAM on four of the defect's structures and on the perfect cell, with the atoms held. Those are the states that were stable in r²SCAN or might become so, and the hybrid hasn't tested any other charge. The valence-band top is the perfect cell's highest level, moved by r²SCAN's step from its k-point to the true top, and the gap of 5.6 eV is DD-RSH-CAM's by our DFT code. These values leave out spin–orbit coupling, which hardly changes the ground state's gap. DD-RSH-CAM's share of exact exchange falls from 100% at short range to 27% at long range, which is the inverse of the crystal's electronic permittivity, and is half way between at 0.3 Å.", "Only its likeliest places were calculated, so a lower one may have been missed. Only the nearest neighbours are listed, so longer bonds may be left out.", "The remaining notes are on the crystal's structure and ground state.", "The gap in r²SCAN is typically 20 to 30% too narrow, by our tests."], "caution": "Some of these results are doubtful; see the notes after them.", "structure": {"cell": {"a": 5.238, "c": 14.04}, "sites": [["Mg", "6a", 0, 0, 0], ["Sn", "6a", 0, 0, 0.2091], ["O", "18b", 0.0355, 0.3635, 0.2741]], "relaxed_in": "r²SCAN", "starting_structure": "a calculated one from the Alexandria database"}, "values": {"host_band_gap_eV": 5.56, "stable_charges": [1, 0], "transition_levels": [{"charges": "+1/0", "above_valence_band_eV": 5.52, "below_conduction_band_eV": 0.04, "kind": "shallow donor"}]}, "ground_state": {"method": "r²SCAN", "program": "our DFT code", "energy_above_hull_meV_per_atom": 6, "magnetic_order": "none"}, "notes_on_the_results": {"notes": ["As the Fermi level rises through the gap, the defect's charge goes from +1 to 0. (+1/0) is shallow: no deeper state of its electron was found, and a hydrogen-like model with a calculated band mass of 0.33 free-electron masses binds it by roughly 0.04 eV. No negative state was found to be stable in the gap (though the crossing (+1/−1) lies only 0.28 eV inside the conduction band).", "Counting from the valence-band top, the study from r²SCAN's energies, in HSE06's gap of 4.1 eV, has (+1/0) shallow, about 0.04 eV from the conduction-band bottom by a hydrogen-like model.", "At a charge of +1, it has 1 O at 1.02 Å.", "These further numbers aren't settled. Another state at a charge of 0 isn't counted, since some of the charge is in a band. If it is counted, then by DD-RSH-CAM's own states, at +1, 0 and −1, (+1/0) lies 0.34 eV inside the conduction band. The energy of so spread an electron depends on the cell. At its one k-point, the perfect crystal's lowest empty level lies 0.91 eV above the conduction-band bottom, and the electron gains up to 0.49 eV by exchange with itself.", "A shallow level's depth isn't the hybrid's own, since the model takes its mass and permittivity from the study in r²SCAN. In our tests on nine oxides of Zn, Cd or main-group metals, DD-RSH-CAM's gap was always wider than the measured one, by 0.7 eV on average. So this gap may be too wide, and levels may lie nearer one edge or both than is given."]}, "run_times": {"this_property": ["Our DFT code, r²SCAN DFPT permittivity and Born charges with their ground state (10 atoms, 108 k-points, further k-points of its own for the field's response): 30 s on 4 vCPUs (AMD EPYC).", "Our DFT code, RPA@r²SCAN dielectric matrix at one q-point with its ground state (10 atoms, 4 k-points, 998 empty bands, 150 eV screening cutoff): 8 s on 16 vCPUs (AMD EPYC).", "Our DFT code, DD-RSH-CAM single point (10 atoms, 4×4×4 k-mesh): 18 s on 16 vCPUs (AMD EPYC).", "Our DFT code, DD-RSH-CAM's screened stand-in single point with band energies (10 atoms, 4×4×4 k-mesh, bands at 2 k-points): 31 s on 16 vCPUs (AMD EPYC).", "Our DFT code, r²SCAN single point (10 atoms, 108 k-points): 7 s on 4 vCPUs (AMD EPYC).", "Our DFT code, HSE06 single point with band energies (10 atoms, 4×4×4 k-mesh, bands at 2 k-points): 19 s on 16 vCPUs (AMD EPYC).", "Our DFT code, r²SCAN single point with band energies (10 atoms, 196 k-points, bands at 4 k-points): 9 s on 4 vCPUs (AMD EPYC).", "Our DFT code, r²SCAN DFPT Γ-point phonons, permittivity and Born charges with their ground state (10 atoms, 108 k-points, further k-points of its own for the field's response): 22 s on 16 vCPUs (AMD EPYC).", "pydefect, finite-size charge corrections, 19 runs: 2 to 3 s each on 4 vCPUs, summing to 42 s.", "Its runs, timed or not, include those on the perfect crystal, and the semilocal search for the defect's structures."]}}